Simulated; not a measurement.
{"formula": "Ni5O8", "space_group": "Imm2", "property": "relaxed structure and formation energy", "method": {"name": "r²SCAN+U (U = 2.4 eV on Ni)", "program": "dft", "known_error": "On oxides and halides with a U in our tests, it missed measured formation enthalpies by 0.03 eV per atom and volumes by 1% on average. Its competing phases and elements may have used one too. Put on one zero, their energies agreed within 0.13 meV per atom in nine of ten, but about one magnetic run in fifty ended in another state."}, "notes": ["A learned potential took the relaxation's first steps, and DFT finished it. No distortion of lower symmetry was looked for, except any that an order of spins or orbitals brings, so the crystal may be unstable against one.", "The hull is built from a list of measured and predicted phases of these elements, in the same method. Most of those were relaxed by a learned potential and then loosely by DFT, which in a few left the potential's cell as it was.", "The energies of the metals with a U, and of O₂, F₂ and Cl₂, each have a shift that is fitted to measured formation enthalpies.", "A label such as Ni1 counts that element's sites, in the structure's order.", "The formation energy is relative to Ni's fitted energy and O₂'s fitted energy.", "In our tests on oxides of divalent Mn or Ni, the gap in r²SCAN with a U was mostly too narrow, by up to 1.8 eV.", "r²SCAN+U can choose the wrong magnetic order, or give one to a crystal that really has none.", "With a U, an order of the d orbitals can distort a crystal far more than it really does."], "caution": "Some of these results are doubtful; see the notes after them.", "values": {"formation_energy_eV_per_atom": -0.847, "energy_above_hull_meV_per_atom": 114, "band_gap_eV": 0.19, "gap_is_direct": false, "least_direct_gap_eV": 0.55, "density_g_per_cm3": 5.34, "volume_Å3_per_atom": 10.07, "magnetic_order": "ferrimagnetic", "kind_of_order_is_decided_in_this_method": true, "net_moment_μB_per_formula_unit": 0.0, "dimensions_of_bonding": 3, "is_polar": true, "nearest_neighbours_Å": {"Ni–O": 1.83}, "neighbours": {"Ni1": "4 O (2 at 1.92 and 2 at 1.93 Å) [NiO₄ tetrahedron, angles 105 to 114°]", "Ni2": "6 O at 1.83 to 1.90 Å [NiO₆ octahedron, angles 82 to 97°]", "Ni3": "6 O at 1.88 to 2.09 Å [NiO₆ octahedron, uneven bonds, angles 80 to 100°]", "O1": "3 Ni (1 at 1.84 and 2 at 1.88 Å)", "O2": "4 Ni (1 at 1.90, 2 at 1.92 and 1 at 1.93 Å)", "O3": "3 Ni (2 at 1.83 and 1 at 2.05 Å)", "O4": "4 Ni (2 at 1.89, 1 at 1.92 and 1 at 2.09 Å)"}, "shortest_distances_of_other_pairs_Å": {"Ni–Ni": 2.73}, "lowest_mixture_of_other_formulas": [{"formula": "Ni7O8", "space_group": "Fm-3m", "share_of_atoms": 0.824, "formation_energy_eV_per_atom": -1.166, "structure_is_from": "our own calculations"}, {"formula": "O2", "share_of_atoms": 0.176}], "energy_above_that_mixture_meV_per_atom": 114}, "structure": {"cell": {"a": 5.572, "b": 5.715, "c": 8.225}, "sites": [["Ni", "2a", 0, 0, 0], ["Ni", "4c", 0.2448, 0, 0.3738], ["Ni", "4d", 0, 0.2475, 0.6196], ["O", "4c", 0.2205, 0, 0.597], ["O", "4c", 0.2747, 0, 0.1435], ["O", "4d", 0, 0.2144, 0.3714], ["O", "4d", 0, 0.2824, 0.873]], "relaxed_in": "r²SCAN+U (U = 2.4 eV on Ni)", "before_relaxation": {"source": "a guess, made by putting other elements into another crystal's structure, and relaxing or resizing it with learned potentials", "space_group": "F-43m", "cell": {"a": 8.024}, "sites": [["Ni", "4a", 0, 0, 0], ["Ni", "16e", 0.3775, 0.3775, 0.3775], ["O", "16e", 0.137, 0.137, 0.137], ["O", "16e", 0.6106, 0.6106, 0.6106]]}}, "notes_on_the_results": {"notes": ["The crystal's relaxation began in space group F-43m with 13 atoms in the primitive cell, and didn't keep that symmetry.", "Another structure of this formula, one built by analogy with a form of Mn₅O₈, in space group C2/m, lies 31 meV per atom below the crystal. That structure has a formation energy of −0.877 eV per atom and 9.5 Å³ per atom, and is listed with 13 atoms in its primitive cell. On its own mesh of k-points, that structure's gap is 1.2 eV in r²SCAN+U (a full calculation may find another magnetic order, and a gap that differs by about 1 eV).", "Occupations of the d shells' natural orbitals, out of 1 for each spin, with U = 2.4 eV on Ni: Ni1, majority 1.00, 0.99 × 3, 0.98 and minority 0.99, 0.98, 0.96, 0.15, 0.13; Ni3, majority 1.00, 0.99 × 3, 0.64 and minority 1.00, 0.99 × 2, 0.33, 0.25; Ni2, majority 0.99 × 3, 0.55, 0.54 and minority 1.00 × 2, 0.99, 0.54, 0.52.", "The electrons with a U may settle in several states, and this is the lowest that a search found in this cell. The orbitals with a U have less symmetry than the starting structure, and the atoms were free to follow.", "The band gap is indirect, from Γ to the zone-boundary point k = (0, 0.5, 0.5). Both edges of the gap belong to the spin of the negative moments. The least direct gap within one spin lies at the zone-boundary point k = (0, 0.5, 0.5). Here k is in the reciprocal axes of the conventional cell."]}, "run_times": {"relaxation_and_ground_state": ["The learned potential PET-OMat, first guess at the structure, which DFT may not use (13 atoms): 9 s on 4 vCPUs (AMD EPYC).", "r²SCAN+U single point, 10 runs (13 atoms, 4×4×4 k-mesh, spin-polarised): 33 s to 2.7 min each on 4 vCPUs (AMD EPYC), summing to 12 min.", "r²SCAN+U search for the lowest filling of the orbitals, 4 runs (13 atoms, spin-polarised, light settings): from 17 s to 2.2 min (both of those: 3×3×3 k-mesh) on 4 vCPUs (AMD EPYC), summing to 4.8 min.", "r²SCAN+U single point, 21 runs: from 11 s (13 atoms, 48 k-points, spin-polarised, light settings) to 59 s (26 atoms, 64 k-points, spin-polarised, light settings) on 4 vCPUs (AMD EPYC), summing to 10 min.", "r²SCAN+U single point, 7 runs (spin-polarised): from 15 s (13 atoms, 320 k-points) to 58 s (26 atoms, 160 k-points) on 16 vCPUs (AMD EPYC), summing to 3.1 min.", "r²SCAN+U relaxation, 4 runs (spin-polarised): from 29 s (13 atoms, 144 k-points, 5 steps) to 81 s (26 atoms, 160 k-points, 7 steps) on 16 vCPUs (AMD EPYC), summing to 3.6 min.", "r²SCAN+U single point with band energies, 2 runs (13 atoms, 320 k-points, spin-polarised): 19 s (bands at 30 k-points) and 29 s (bands at 177 k-points) on 16 vCPUs (AMD EPYC).", "Together these used 3.8 vCPU-hours."]}}